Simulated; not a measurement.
{"formula": "Ga2TiF8", "space_group": "C2/m", "property": "electronic permittivity and Born charges", "method": {"name": "HSE06 perturbation theory, with the ions held, on the structure from r²SCAN+U (U = 1.4 eV on Ti)", "program": "dft", "known_error": "In our tests of HSE06 on 19 crystals without moments, the electronic permittivity was typically 2% from the measured one, and at worst 35% too low."}, "notes": ["The indices and the reflectance, at normal incidence, hold well below the gap and above the vibrations, and the polarisability is by Clausius and Mossotti's relation. A single permittivity is a mean over directions, and the single index and the reflectance follow from the mean electronic permittivity. The principal indices are listed lowest first, and the birefringence is their spread.", "Tensors have x along a and y in the plane of a and b, and a Born tensor is that of the atom at its site's listed position, with a row for each direction of the field. An element's sites are numbered in the structure's order.", "The structure's stability wasn't tested in HSE06.", "The remaining notes are on the crystal's structure and ground state.", "In our tests on five chlorides and bromides, the gap in r²SCAN with a U was up to 1.5 eV too narrow. We have tested no fluoride, whose gap may be several eV too narrow."], "values": {"electronic_permittivity": 2.76, "refractive_index": 1.66, "principal_refractive_indices": [1.605, 1.629, 1.748], "birefringence": 0.143, "reflectance_below_the_gap": 0.062, "electronic_polarisability_Å3_per_formula_unit": 12.9, "electronic_permittivity_tensor": [[2.65, 0, -0.02], [0, 3.06, 0], [-0.02, 0, 2.58]], "born_charges_e": [{"site": "Ga", "mean": 2.86, "tensor": [[2.65, 0, -0.26], [0, 3.13, 0], [-0.3, 0, 2.81]]}, {"site": "Ti", "mean": 4.96, "tensor": [[5.18, 0, -0.51], [0, 6.01, 0], [-0.05, 0, 3.69]]}, {"site": "F1", "mean": -1.43, "tensor": [[-3.04, 0, 0.65], [0, -0.57, 0], [0.36, 0, -0.69]]}, {"site": "F2", "mean": -1.19, "tensor": [[-0.98, 0, 0.2], [0, -0.61, 0], [0.32, 0, -1.97]]}, {"site": "F3", "mean": -1.36, "tensor": [[-0.61, -0.06, -0.17], [-0.26, -2.48, -0.68], [-0.18, -0.32, -1.0]]}]}, "structure": {"cell": {"a": 8.358, "b": 6.844, "c": 5.111, "beta": 92.55}, "sites": [["Ga", "4i", 0.4448, 0, 0.7793], ["Ti", "2a", 0, 0, 0], ["F", "4i", 0.2053, 0, 0.8646], ["F", "4i", 0.3609, 0, 0.4353], ["F", "8j", 0.0649, 0.1973, 0.2379]], "relaxed_in": "r²SCAN+U (U = 1.4 eV on Ti)", "starting_structure": "a calculated one from the Alexandria database"}, "ground_state": {"method": "r²SCAN+U", "program": "dft", "energy_above_hull_meV_per_atom": 91, "magnetic_order": "none"}, "run_times": {"this_property": ["HSE06 single point (11 atoms, 30 k-points): 5 s on 16 vCPUs (AMD EPYC).", "HSE06 DFPT permittivity and Born charges with their ground state (11 atoms, 30 k-points): 4.2 min on 16 vCPUs (Intel Xeon).", "Together these used 68 vCPU-minutes."]}}